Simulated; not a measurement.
{"formula": "ZrV2", "space_group": "Fd-3m", "property": "relaxed structure and ground state", "method": {"name": "optB88-vdW", "program": "VASP 6.6.1", "in_general": "The crystal is relaxed with density functional theory in VASP, a plane-wave PAW code, using optB88-vdW, a nonlocal van der Waals functional, with spin. DFT starts from a learned potential's guess (PET-MAD or PET-OMat) where that lies near the starting structure, and from the starting structure too where the guess goes far. A few collinear magnetic orders are tried wherever a moment survives, and the relaxation keeps the starting symmetry unless such an order lowers it. All this is at 0 K, for perfectly ordered crystals, without zero-point energy, spin–orbit coupling or a Hubbard U. VASP gives the energies, forces and stresses, and our own optimiser moves the atoms and the cell, with the stress corrected for the finite cutoff."}, "structure": {"origin_choice": 2, "cell": {"a": 7.323}, "sites": [["Zr", "8a", 0.125, 0.125, 0.125], ["V", "16d", 0.5, 0.5, 0.5]], "relaxed_in": "optB88-vdW", "starting_structure": "a measured one from the Crystallography Open Database", "before_relaxation": {"space_group": "Fd-3m", "origin_choice": 2, "cell": {"a": 7.439}, "sites": [["Zr", "8a", 0.125, 0.125, 0.125], ["V", "16d", 0.5, 0.5, 0.5]]}}, "values": {"volume_Å3_per_atom": 16.36, "density_g_per_cm3": 6.53, "formation_energy_eV_per_atom": 0.038, "band_gap_eV": 0.0, "magnetic_order": "none"}, "measured": ["Measured at an unlisted temperature: a = 7.439 Å (Physica Status Solidi, Sectio A: Applied Research 31, 655, 1975; COD 1539828). The relaxed volume is 4.6% smaller."], "notes_on_the_results": {"notes": ["Relaxed ZrV₂: space group Fd-3m, 6 atoms in the primitive cell, 16.36 Å³ per atom, 6.53 g/cm³", "Neighbours: Zr has 12 V at 3.04 Å and 4 Zr at 3.17 Å. V has 6 V at 2.59 Å and 6 Zr at 3.04 Å [icosahedron].", "Formation energy: 0.038 eV per atom, from hcp Zr (space group P6_3/mmc) and bcc V (space group Im-3m).", "Magnetism: no moments. No lower state came from starting with parallel or opposed spins.", "Band gap (optB88-vdW): none, so it is a metal. The density of states at the Fermi level, averaged over about 0.1 eV, is 1.81 per eV per atom."]}, "run_times": {"this_calculation": ["VASP, optB88-vdW single point, 10 runs: from 37 s (6 atoms, 6×6×6 k-mesh, light settings) to 4.1 min (12 atoms, 108 k-points, spin-polarised, light settings) on 16 vCPUs, summing to 17 min.", "The learned potential PET-OMat, finite-difference Hessian to precondition DFT's relaxation (6 atoms): 8 s on 4 vCPUs (Intel Xeon).", "VASP, optB88-vdW relaxation (6 atoms, 6×6×6 k-mesh, 3 steps): 75 s on 16 vCPUs (AMD EPYC).", "VASP, optB88-vdW single point with band energies (6 atoms, 432 k-points, bands at 51 k-points): 52 s on 16 vCPUs (AMD EPYC).", "Together these used 5.1 vCPU-hours."]}}